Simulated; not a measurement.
{"formula": "BaPt2Bi2", "space_group": "P2_1/m", "property": "electric field gradients and quadrupole couplings", "method": {"name": "r²SCAN+rVV10", "program": "dft", "known_error": "These runs use's own PAW data, which differ from the ground state's."}, "notes": ["Spin–orbit coupling is left out, which can move the gradients at and beside Pt and Bi. In our tests it moved some heavy elements' by next to nothing, and Bi's in Bi₂Se₃ by over half."], "caution": "Some of these results are doubtful; see the notes after them.", "values": {"sites": {"Ba": {"Vzz_1e21_V_per_m2": 3.79, "asymmetry": 0.78, "isotope": "137Ba", "quadrupole_coupling_size_MHz": 21.6, "highest_NQR_line_MHz": 11.9}, "Pt1": {"Vzz_1e21_V_per_m2": 1.93, "asymmetry": 0.3}, "Pt2": {"Vzz_1e21_V_per_m2": 10.2, "asymmetry": 0.92}, "Bi1": {"Vzz_1e21_V_per_m2": 8.45, "asymmetry": 0.6, "Vzz_axis": "at 87° to its shortest bond (to Pt)", "isotope": "209Bi", "quadrupole_coupling_size_MHz": 86.3, "highest_NQR_line_MHz": 13.9}, "Bi2": {"Vzz_1e21_V_per_m2": -33.9, "asymmetry": 0.39, "Vzz_axis": "at 61° to its shortest bond (to Pt)", "isotope": "209Bi", "quadrupole_coupling_size_MHz": 346, "highest_NQR_line_MHz": 57.0}}}, "structure": {"cell": {"a": 4.999, "b": 4.86, "c": 10.697, "beta": 92.09}, "sites": [["Ba", "2e", 0.2358, 0.25, 0.2426], ["Pt", "2e", 0.2555, 0.25, 0.6239], ["Pt", "2e", 0.8236, 0.25, 0.0022], ["Bi", "2e", 0.3057, 0.25, 0.8831], ["Bi", "2e", 0.749, 0.25, 0.5022]], "relaxed_in": "r²SCAN+rVV10", "starting_structure": "a calculated one, made by putting other elements into a structure from the Materials Project or the Crystallography Open Database and relaxing it with the learned potential PET-OMat"}, "ground_state": {"method": "r²SCAN+rVV10", "program": "dft", "energy_above_hull_meV_per_atom": 0, "magnetic_order": "none"}, "notes_on_the_results": {"notes": ["The gradients are for atoms at rest. Vzz is the tensor's principal value of largest size. A coupling is the size of eQVzz/h, for the isotope's tabulated quadrupole moment Q (Stone, IAEA, INDC(NDS)-0833, 2021, and for Bi arXiv:2503.19488). A site's number counts its element's sites in the structure's order.", "By Löwdin's projections in the DFT code, Bi1's p orbital along the axis of Vzz holds 1.09 electrons, and the two across it 1.11 each on average; Bi2's p orbital along the axis of Vzz holds 1.20 electrons, and the two across it 1.02 each on average. These counts move charge from anions to cations, so they compare only between sites with like neighbours, and to about 0.03 electron. In our tests an imbalance of under 0.2 electron followed the gradient poorly.", "The gradient at Pt1 and Pt2 is what is left of large parts that cancel.", "At Ba, Pt1 and Pt2, a coarser mesh of k-points may change the gradient by up to a quarter, or by 0.04 × 10²¹ V/m² where it is small.", "We haven't compared a gradient at Pt1 and Pt2 with measurement, so the known error doesn't cover it.", "Where the asymmetry is near 1, Vzz's sign and axis say little."]}, "run_times": {"this_property": ["r²SCAN+rVV10 single point with electric field gradients (10 atoms, 1,560 k-points): 52 s on 16 vCPUs (Intel Xeon).", "r²SCAN+rVV10 single point with electric field gradients on a coarser k-mesh as a check (10 atoms, 726 k-points): 1.7 min on 4 vCPUs (Intel Xeon).", "r²SCAN+rVV10 single point (10 atoms, 360 k-points): 23 s on 16 vCPUs (AMD EPYC).", "Together these used 27 vCPU-minutes."]}}